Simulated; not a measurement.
{"formula": "In2O3", "crystal": "In2O3", "space_group": "Ia-3", "property": "how much a point defect lowers the lattice thermal conductivity", "of": {"defect": "Mn on In's site", "site": "24d (0.2838, 0, 0.25)", "charge": 1, "unpaired_electrons": 3, "guest's_distance_from_that_site_in_r²SCAN_Å": 0.04, "masses_amu": {"Mn": 54.9, "In": 114.8}, "1e20_per_cm3_as_percent_of_the_atoms": 0.13}, "series": ["Defects on In's site in In2O3, at a charge of +1, as scatterers of heat", "Mn on In's site in In2O3, at each charge, as a scatterer of heat", "Mn on In's site in different crystals, at a charge of +1, as a scatterer of heat"], "method": {"programs": "VASP 6.6.1 for the forces, phono3py 4.13 for three-phonon scattering and the Boltzmann equation, FourPhonon 1.3 for four-phonon scattering, and our own scripts for the sum over the three lowest branches, isotope scattering (by Tamura's formula), relaxations, force constants and T-matrix", "steps": ["The defect's spin and starting structure were taken from a separate search of ours in VASP, among several structures. By that search's energies in r²SCAN, set against HSE06's band edges, this is its stable charge for Fermi levels from 0.48 to 2.15 eV above the valence-band top, in a gap of 2.61 eV.", "It was relaxed in r²SCAN in supercells of 80 and 160 sites, and from r²SCAN's structure in HSE06 and in PBEsol in 80, each at that method's own lattice constants, in a uniform background charge, with its spin held. Its distances and stretching constants are given for the large supercell in r²SCAN, and for the small one in the other two. ", "In each of those, force constants were calculated for the guest and its first neighbours, and for any far-moved or spin-bearing atoms and their neighbours, by moves of ±0.02 Å, with symmetry used for equivalent atoms. In r²SCAN's small supercell that was done for the nearest 13 atoms, out to about the second neighbours, and every method takes the outer ones' part from there. HSE06 and PBEsol take the change from the small supercell to the large one from r²SCAN. Further out, to about 9 Å, the change in the force constants comes from the defect's strain and the pure crystal's third-order constants.", "Each phonon's rate of scattering is the T-matrix's, which holds to all orders for one defect in an endless crystal (after Mingo and others, 2010). It's averaged over the defect's orientations, multiplied by the concentration, and added to the phonon's other rates. A rate that is given for a frequency is a weighted mean over the phonons within about 12% of it, each scaled to it as the fourth power (or within about 20% and as the square, for the pure crystal's). So near a sharp resonance it can be far from the rate at that very frequency. Mass and bonds interfere, so their separate parts don't add up to the whole. A resonance here is a frequency at which one scattering channel's phase shift rises through an odd multiple of π/2, where that channel scatters as strongly as it can. It may be sharp or very broad, and is counted only if the shift goes on by at least 0.1π before it falls back. The shifts are found with the crystal's spectrum smoothed over about 0.2% of its highest frequency, so a resonance that needs a sharper feature of that spectrum, such as a flat band's edge, isn't counted. In 200 tests on coarser grids of frequencies and wavevectors, 96% gave the same result within 3%. In the others the lowest resonance moved by up to 60%, or was found on only one grid.", "The pure crystal was relaxed in each method, at 0 K and with no thermal expansion. HSE06's was relaxed in r²SCAN with the hybrid's change in the forces and stress added, as found in a supercell of 80 atoms.", "Its harmonic force constants come from moving each atom by ±0.02 Å, in r²SCAN in a supercell of 160 atoms. HSE06's and PBEsol's are those, plus the method's own difference from r²SCAN in 80 atoms. Each supercell has one k-point, away from Γ, and a cutoff of 420 eV. The dipoles' long-range part has VASP's Born charges in PBEsol, and the electronic permittivity in r²SCAN from our DFT code. It's multiplied by 1.06 in HSE06 and 0.88 in PBEsol, as fitted to their distant force constants.", "Its third- and fourth-order constants were fitted to the forces in small, randomly shaken supercells, in r²SCAN and in PBEsol. HSE06 has no fit of its own. It takes r²SCAN's, with the third order multiplied by 1.03, the ratio of the two methods' cubic forces in one shaken supercell.", "The conductivity is the lattice's alone, with three-phonon, four-phonon and natural isotope scattering, and is a mean over directions unless one is named. Relaxation times were summed over a mesh of 343 wavevectors, except in the three lowest branches, which our own script summed over 6,000 distinct ones that crowd towards Γ. There the three- and four-phonon rates are interpolated, with the three-phonon ones near Γ calculated on meshes two and four times as fine. For longer waves than were calculated, both are taken to fall as the square of the frequency. What the full solution of the Boltzmann equation adds to the relaxation times' result was taken from a mesh of 125 wavevectors, and the tunnelling between branches was added."], "known_error": "This method missed our pass mark against measurements at 300 K. For 11 impurities that give few free carriers, r²SCAN's added thermal resistivity is typically off by a factor of 1.6, either way, where the mark was 1.5. The worst three are off by 2.5 to 3, and the conductivity itself typically by 22%. Of 21 pairs of their samples that differ clearly, 15 are in the right order. A twelfth impurity gave no result. No oxide is in that check. It's much worse for dopants that give free carriers. For five in Si, 3C-SiC and GaN, the measured added resistivity is typically four times r²SCAN's, and can be far more, probably because the carriers' own scattering is left out. So these values aren't those of a crystal with that many free carriers. The change in the force constants is cut off beyond the nearest atoms, in every method alike. Against r²SCAN's own forces for a frozen sound wave, on ten dopants, that put the bonds' part of the scattering off by about 10% in the middle of the acoustic band, and by a typical factor of 1.5 (2.7 at worst) at the lowest frequencies tested, either way. Against published calculations of 12 defects, r²SCAN's added resistivity is within 40% for nine. For three shallow dopants it's about two to four times smaller than theirs, which we haven't explained."}, "results": {"r²SCAN": {"mean_conductivity_at_300_K_without_free_carriers_W_per_m_K": {"pure": 12.9, "1e17 per cm³": 12.9, "1e18 per cm³": 12.9, "1e19 per cm³": 12.8, "1e20 per cm³": 11.9, "1e21 per cm³": 8.51}, "defects_per_cm3_that_lower_it_by": {"a tenth": 1.4e+20, "half": "over 1e21"}, "with_1e20_defects_per_cm3": {"fall_at_300_K_percent": 7.5, "added_thermal_resistivity_at_300_K_m_K_per_kW": 6.3, "conductivity_at_300_K_with_part_of_the_scattering_W_per_m_K": {"the change of mass alone": 12.6, "the change of the bonds alone": 12.1}, "other_conductivities_W_per_m_K": {"at 200 K": {"pure": 22.4, "with_defects": 19.6}, "at 400 K": {"pure": 9.29, "with_defects": 8.8}, "at 600 K": {"pure": 6.12, "with_defects": 5.92}, "with boundaries that limit free paths to 20 nm, at 300 K": {"pure": 3.85, "with_defects": 3.57}, "with boundaries that limit free paths to 100 nm, at 300 K": {"pure": 6.41, "with_defects": 5.84}, "with boundaries that limit free paths to 1000 nm, at 300 K": {"pure": 10.1, "with_defects": 9.28}}, "below_which_half_of_the_heat_is_carried_by_relaxation_times_at_300_K": {"frequency_THz": {"pure": 1.6}, "free_path_nm": {"pure": 140}}, "mean_scattering_rates_of_phonons_at_300_K_per_ns": {"0.5 THz": {"by_the_defects": 0.017, "by_their_mass_alone": 0.0042, "by_their_bonds_alone": 0.013, "in_the_pure_crystal": 4.0}, "1 THz": {"by_the_defects": 0.27, "by_their_mass_alone": 0.064, "by_their_bonds_alone": 0.21, "in_the_pure_crystal": 14}, "1.5 THz": {"by_the_defects": 1.4, "by_their_mass_alone": 0.32, "by_their_bonds_alone": 1.1, "in_the_pure_crystal": 30}, "2 THz": {"by_the_defects": 4.7, "by_their_mass_alone": 1.0, "by_their_bonds_alone": 4.2, "in_the_pure_crystal": 52}, "3 THz": {"by_the_defects": 36, "by_their_mass_alone": 5.5, "by_their_bonds_alone": 32, "in_the_pure_crystal": 110}, "4 THz": {"by_the_defects": 52, "by_their_mass_alone": 22, "by_their_bonds_alone": 38, "in_the_pure_crystal": 190}}}, "lowest_resonance": "none up to 4.8 THz, below which over 90% of the pure crystal's heat is carried", "the_guest's_neighbours": [{"to": "2 O", "distance_Å": 1.94, "stretching_constant_eV_per_Å2": 4.4}, {"to": "2 O", "distance_Å": 1.98, "stretching_constant_eV_per_Å2": 2.4}, {"to": "2 O", "distance_Å": 2.01, "stretching_constant_eV_per_Å2": 2.3}], "In's_neighbours_in_the_pure_crystal": [{"to": "2 O", "distance_Å": 2.14, "stretching_constant_eV_per_Å2": 6.1}, {"to": "2 O", "distance_Å": 2.21, "stretching_constant_eV_per_Å2": 3.6}, {"to": "2 O", "distance_Å": 2.23, "stretching_constant_eV_per_Å2": 3.3}], "principal_stiffnesses_against_moving_that_atom_alone_eV_per_Å2": {"Mn": [19.3, 20.7, 22.0], "In in the pure crystal": [12.9, 16.6, 19.3]}}, "HSE06": {"mean_conductivity_at_300_K_without_free_carriers_W_per_m_K": {"pure": 12.3, "1e17 per cm³": 12.3, "1e18 per cm³": 12.3, "1e19 per cm³": 12.2, "1e20 per cm³": 11.4, "1e21 per cm³": 8.25}, "defects_per_cm3_that_lower_it_by": {"a tenth": 1.5e+20, "half": "over 1e21"}, "with_1e20_defects_per_cm3": {"fall_at_300_K_percent": 7.2, "added_thermal_resistivity_at_300_K_m_K_per_kW": 6.3, "conductivity_at_300_K_with_part_of_the_scattering_W_per_m_K": {"the change of mass alone": 12.0, "the change of the bonds alone": 11.5}, "other_conductivities_W_per_m_K": {"at 200 K": {"pure": 21.1, "with_defects": 18.6}, "at 400 K": {"pure": 8.93, "with_defects": 8.47}, "at 600 K": {"pure": 5.99, "with_defects": 5.8}, "with boundaries that limit free paths to 20 nm, at 300 K": {"pure": 3.85, "with_defects": 3.57}, "with boundaries that limit free paths to 100 nm, at 300 K": {"pure": 6.29, "with_defects": 5.75}, "with boundaries that limit free paths to 1000 nm, at 300 K": {"pure": 9.77, "with_defects": 8.97}}, "below_which_half_of_the_heat_is_carried_by_relaxation_times_at_300_K": {"frequency_THz": {"pure": 1.6}, "free_path_nm": {"pure": 130}}, "mean_scattering_rates_of_phonons_at_300_K_per_ns": {"0.5 THz": {"by_the_defects": 0.015, "by_their_mass_alone": 0.0039, "by_their_bonds_alone": 0.012, "in_the_pure_crystal": 4.2}, "1 THz": {"by_the_defects": 0.26, "by_their_mass_alone": 0.06, "by_their_bonds_alone": 0.2, "in_the_pure_crystal": 14}, "1.5 THz": {"by_the_defects": 1.3, "by_their_mass_alone": 0.3, "by_their_bonds_alone": 1.1, "in_the_pure_crystal": 32}, "2 THz": {"by_the_defects": 4.5, "by_their_mass_alone": 0.94, "by_their_bonds_alone": 3.9, "in_the_pure_crystal": 55}, "3 THz": {"by_the_defects": 42, "by_their_mass_alone": 5.4, "by_their_bonds_alone": 38, "in_the_pure_crystal": 120}, "4 THz": {"by_the_defects": 56, "by_their_mass_alone": 22, "by_their_bonds_alone": 44, "in_the_pure_crystal": 210}}}, "lowest_resonance": "none up to 4.8 THz, below which over 90% of the pure crystal's heat is carried", "the_guest's_neighbours": [{"to": "2 O", "distance_Å": 1.94, "stretching_constant_eV_per_Å2": 4.1}, {"to": "2 O"}, {"to": "2 O", "distance_Å": 2.0, "stretching_constant_eV_per_Å2": 2.6}], "In's_neighbours_in_the_pure_crystal": [{"to": "2 O", "distance_Å": 2.13, "stretching_constant_eV_per_Å2": 5.9}, {"to": "2 O", "distance_Å": 2.21, "stretching_constant_eV_per_Å2": 3.4}, {"to": "2 O", "distance_Å": 2.22, "stretching_constant_eV_per_Å2": 3.3}], "principal_stiffnesses_against_moving_that_atom_alone_eV_per_Å2": {"Mn": [19.7, 21.3, 23.0], "In in the pure crystal": [12.9, 16.7, 19.6]}}, "PBEsol": {"mean_conductivity_at_300_K_without_free_carriers_W_per_m_K": {"pure": 12.2, "1e17 per cm³": 12.2, "1e18 per cm³": 12.2, "1e19 per cm³": 12.1, "1e20 per cm³": 11.3, "1e21 per cm³": 8.04}, "defects_per_cm3_that_lower_it_by": {"a tenth": 1.4e+20, "half": "over 1e21"}, "with_1e20_defects_per_cm3": {"fall_at_300_K_percent": 7.7, "added_thermal_resistivity_at_300_K_m_K_per_kW": 6.8, "conductivity_at_300_K_with_part_of_the_scattering_W_per_m_K": {"the change of mass alone": 11.9, "the change of the bonds alone": 11.4}, "other_conductivities_W_per_m_K": {"at 200 K": {"pure": 21.1, "with_defects": 18.4}, "at 400 K": {"pure": 8.81, "with_defects": 8.33}, "at 600 K": {"pure": 5.85, "with_defects": 5.65}, "with boundaries that limit free paths to 20 nm, at 300 K": {"pure": 3.67, "with_defects": 3.39}, "with boundaries that limit free paths to 100 nm, at 300 K": {"pure": 6.1, "with_defects": 5.55}, "with boundaries that limit free paths to 1000 nm, at 300 K": {"pure": 9.62, "with_defects": 8.78}}, "below_which_half_of_the_heat_is_carried_by_relaxation_times_at_300_K": {"frequency_THz": {"pure": 1.5}, "free_path_nm": {"pure": 130}}, "mean_scattering_rates_of_phonons_at_300_K_per_ns": {"0.5 THz": {"by_the_defects": 0.019, "by_their_mass_alone": 0.0046, "by_their_bonds_alone": 0.014, "in_the_pure_crystal": 4.2}, "1 THz": {"by_the_defects": 0.3, "by_their_mass_alone": 0.07, "by_their_bonds_alone": 0.24, "in_the_pure_crystal": 14}, "1.5 THz": {"by_the_defects": 1.6, "by_their_mass_alone": 0.35, "by_their_bonds_alone": 1.3, "in_the_pure_crystal": 31}, "2 THz": {"by_the_defects": 5.7, "by_their_mass_alone": 1.1, "by_their_bonds_alone": 5.1, "in_the_pure_crystal": 56}, "3 THz": {"by_the_defects": 41, "by_their_mass_alone": 5.9, "by_their_bonds_alone": 38, "in_the_pure_crystal": 120}, "4 THz": {"by_the_defects": 52, "by_their_mass_alone": 22, "by_their_bonds_alone": 39, "in_the_pure_crystal": 190}}}, "lowest_resonance": "none up to 4.6 THz, below which over 90% of the pure crystal's heat is carried", "the_guest's_neighbours": [{"to": "2 O", "distance_Å": 1.93, "stretching_constant_eV_per_Å2": 4.0}, {"to": "2 O", "stretching_constant_eV_per_Å2": 2.0}, {"to": "2 O", "distance_Å": 2.0, "stretching_constant_eV_per_Å2": 2.4}], "In's_neighbours_in_the_pure_crystal": [{"to": "2 O", "distance_Å": 2.14, "stretching_constant_eV_per_Å2": 5.8}, {"to": "2 O", "distance_Å": 2.21, "stretching_constant_eV_per_Å2": 3.5}, {"to": "2 O", "distance_Å": 2.23, "stretching_constant_eV_per_Å2": 3.3}], "principal_stiffnesses_against_moving_that_atom_alone_eV_per_Å2": {"Mn": [17.9, 19.3, 20.8], "In in the pure crystal": [12.3, 15.7, 18.3]}}}, "structure": {"host": {"cell_in_Å": {"r²SCAN": {"a": 10.176}, "HSE06": {"a": 10.151}, "PBEsol": {"a": 10.17}}, "sites_in_r²SCAN": [["In", "8a", 0.0, 0.0, 0.0], ["In", "24d", 0.2838, 0.0, 0.25], ["O", "48e", 0.0954, 0.1402, 0.6321]], "starting_structure": "a measured one from the Crystallography Open Database"}, "the_guest's_place_in_r²SCAN_as_fractions_of_the_cell": [0.288, 0.0, 0.25], "nearby_atoms_in_r²SCAN_in_Å_from_the_guest_with_x_along_a_and_y_in_the_plane_of_a_and_b": [["Mn", 0.0, 0.0, 0.0], ["O", -1.41, 0.88, 0.99], ["O", -1.41, -0.88, -0.99], ["O", 0.55, 1.25, -1.43], ["O", 0.55, -1.25, 1.43], ["O", 1.15, -1.25, -1.08], ["O", 1.15, 1.25, 1.08], ["In", 2.15, 0.03, -2.53], ["In", 2.15, -0.03, 2.53], ["In", -0.36, 2.16, 2.51], ["In", 2.14, 2.53, -0.34], ["In", 2.14, -2.53, 0.34], ["In", -0.36, -2.16, -2.51]]}, "notes": {"on all the methods": ["These values are for this defect alone, spread at random, with no clusters or precipitates. The higher concentrations may be far more than the crystal can dissolve.", "A charged defect comes with free carriers or with other defects that balance its charge, and their own scattering is left out, as is any heat that carriers conduct. For a shallow dopant, the free carriers can scatter more than the dopant does.", "The charge's pull on the ions is included only within the supercell. In 16 tests in r²SCAN, carrying it on to 11 Å by Coulomb's law typically raised the added resistivity by about 10% (from −4 to +21%), so it's probably a little low here, unless other charges screen that pull. The rates at the lowest frequencies typically rose by half, and at most nearly threefold, while some others fell. In 56 more tests it moved the lowest resonance by over 10% in about a tenth, and at most by a factor of two.", "Scattering by the defect's spin, or by its hopping between equivalent distortions, is left out.", "Spin–orbit coupling is left out.", "In r²SCAN, the added resistivity at 1e20 per cm³ changes by 3% without the finest mesh of wavevectors, by relaxation times, and by 10% if the second neighbours' own force constants come from the strain alone.", "The pure crystal's own force constants and scattering rates were calculated once beforehand, in 3,267 core-hours, which the runs below leave out.", "VASP prints its BRMIX warning once in a charged cell's first, rough run, since that starts from neutral atoms' density. That one is harmless."]}, "run_times": ["r²SCAN relaxation in VASP, 3 runs (80 to 160 atoms): 727 to 13,486 s each on 32 vCPUs (AMD EPYC, Intel Xeon).", "r²SCAN force constants in VASP, 8 runs (80 to 160 atoms): 855 to 8,285 s each on 32 vCPUs (AMD EPYC, Intel Xeon).", "the change in the force constants, and the supercell's stability, 4 runs: 2 s each on 4 vCPUs (AMD EPYC, Intel Xeon).", "the T-matrix, and the Boltzmann equation in phono3py, 3 runs: 203 to 218 s each on 16 vCPUs (AMD EPYC).", "the scattering's phase shifts, for any resonances, 3 runs: 88 to 114 s each on 16 vCPUs (AMD EPYC, Intel Xeon).", "HSE06 relaxation in VASP (80 atoms): 1,609 s on 32 vCPUs (AMD EPYC).", "HSE06 single point, with the orbitals' phases, in VASP (80 atoms): 787 s on 32 vCPUs (Intel Xeon).", "HSE06 force constants in VASP, 4 runs (80 atoms): 3,061 to 4,525 s each on 32 vCPUs (AMD EPYC).", "PBEsol relaxation in VASP (80 atoms): 840 s on 16 vCPUs (AMD EPYC).", "PBEsol force constants in VASP, 2 runs (80 atoms): 1,016 to 2,259 s each on 16 vCPUs (AMD EPYC)."]}